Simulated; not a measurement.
{"formula": "Ba3ZnSi2", "space_group": "P2_1/c", "property": "dielectric response", "method": {"name": "r²SCAN perturbation theory, at 0 K", "program": "dft", "known_error": "In our tests against measurements, in r²SCAN, electronic permittivities of main-group and closed-shell compounds were typically 4% too high (65 crystals), and static ones from 20 to 40 were 16% off (20, mostly measured at room temperature)."}, "notes": ["In our tests on crystals that have gaps under 1.5 eV and no Pb or Bi, the electronic permittivity was up to 40% off.", "The indices and the reflectance, at normal incidence, hold well below the gap and above the vibrations, and the polarisability is by Clausius and Mossotti's relation. A single permittivity is a mean over directions, and the single index and the reflectance follow from the mean electronic permittivity. The principal indices are listed lowest first, and the birefringence is their spread.", "Tensors have x along a and y in the plane of a and b, and a Born tensor is that of the atom at its site's listed position, with a row for each direction of the field. An element's sites are numbered in the structure's order.", "The listed frequencies are harmonic, at Γ and transverse, with each degenerate set given once. Stability away from Γ wasn't calculated."], "caution": "Some of these results are doubtful; see the notes after them.", "structure": {"cell": {"a": 8.002, "b": 11.314, "c": 10.596, "beta": 109.53}, "sites": [["Ba", "4e", 0.2068, 0.0245, 0.3872], ["Ba", "4e", 0.2463, 0.0638, 0.9784], ["Ba", "4e", 0.29, 0.7234, 0.1869], ["Zn", "4e", 0.2177, 0.1786, 0.6729], ["Si", "4e", 0.0312, 0.7068, 0.3774], ["Si", "4e", 0.4487, 0.0455, 0.7259]], "relaxed_in": "r²SCAN", "starting_structure": "a calculated one from the Alexandria database"}, "values": {"static_permittivity": 23.1, "electronic_permittivity": 11.6, "ionic_permittivity": 11.5, "refractive_index": 3.41, "principal_refractive_indices": [3.206, 3.461, 3.547], "birefringence": 0.341, "reflectance_below_the_gap": 0.298, "electronic_polarisability_Å3_per_formula_unit": 42.1, "static_permittivity_tensor": [[25.5, 0, 0.7], [0, 23.4, 0], [0.7, 0, 20.4]], "electronic_permittivity_tensor": [[12.4, 0, 0.6], [0, 12.0, 0], [0.6, 0, 10.5]], "born_charges_e": [{"site": "Ba1", "mean": 2.27, "tensor": [[2.53, 0.2, -0.72], [-0.54, 2.02, 0.3], [-0.14, -0.14, 2.25]]}, {"site": "Ba2", "mean": 2.53, "tensor": [[1.87, 0.38, 0.45], [-0.05, 2.81, -0.21], [0, 0.24, 2.91]]}, {"site": "Ba3", "mean": 1.87, "tensor": [[2.17, 0.42, -0.05], [-0.33, 1.72, 0.05], [-0.09, -0.02, 1.73]]}, {"site": "Zn", "mean": 0.29, "tensor": [[1.17, -1.73, 0.59], [-1.73, 0.47, -0.53], [0.59, -0.5, -0.76]]}, {"site": "Si1", "mean": -3.39, "tensor": [[-3.57, 0.65, -0.14], [0.71, -3.58, 0.1], [-0.09, 0.34, -3.02]]}, {"site": "Si2", "mean": -3.57, "tensor": [[-4.17, 0.41, -0.12], [0.51, -3.44, 0.23], [-0.27, 0.19, -3.11]]}], "infrared_active_frequencies_cm-1": [33, 35, 41, 47, 49, 56, 56, 65, 67, 70, 74, 74, 78, 82, 85, 89, 90, 98, 105, 113, 113, 128, 129, 146, 148, 170, 184, 203, 217, 312, 320, 368, 369], "permittivity_that_each_adds": [0.0, 0.15, 0.16, 0.01, 0.46, 1.23, 0.03, 0.0, 0.03, 0.33, 0.01, 0.36, 0.08, 0.01, 1.09, 1.78, 0.11, 0.2, 0.18, 0.12, 0.58, 1.23, 0.0, 0.39, 0.87, 0.72, 0.0, 0.4, 0.3, 0.01, 0.0, 0.23, 0.38], "other_optical_frequencies_cm-1": [36, 37, 39, 47, 51, 51, 58, 59, 59, 61, 64, 66, 71, 71, 78, 81, 86, 89, 93, 93, 97, 104, 109, 110, 142, 152, 161, 165, 167, 182, 202, 214, 313, 313, 363, 372], "highest_polar_longitudinal_frequency_cm-1": 387}, "ground_state": {"method": "r²SCAN", "program": "dft", "energy_above_hull_meV_per_atom": 42, "magnetic_order": "none"}, "notes_on_the_results": {"notes": ["The k-mesh may be coarse for the vibrations. It wasn't refined further, since a small error in their forces would change the static permittivity by under 4%.", "The least direct gap is only 0.66 eV in r²SCAN, whose gaps are usually too narrow, so the electronic permittivity and the figures that grow with it may be too large. In our tests r²SCAN's ε∞ was 7% above measurement in GaAs, but 29% in Cu₂O, whose band edge has d states.", "Of the 11.5 that the ions add to the mean permittivity, 1.78 comes from the vibration at 89 cm⁻¹ (kinetic energy 49% Zn, 33% Ba and 18% Si), 1.23 from that at 56 cm⁻¹ (75% Ba and 23% Zn) and 1.23 from that at 128 cm⁻¹ (86% Si). The lowest vibration that adds 0.1 or more is at 35 cm⁻¹ (81% Ba), and adds 0.15. The polar vibrations' mean frequency, weighted by what each adds and taken over inverse squares, is 84 cm⁻¹.", "The lowest optical vibration's kinetic energy is 77% Ba and 15% Zn, and the highest one's 60% Si and 40% Zn.", "The structure's symmetry forbids piezoelectricity.", "The remaining notes are on the crystal's structure and ground state.", "At its size, the gap in r²SCAN is typically 20 to 40% too narrow, by our tests, and can be under half the real one."]}, "run_times": {"this_property": ["r²SCAN DFPT Γ-point phonons, permittivity and Born charges with their ground state (24 atoms, 48 k-points, further k-points of its own for the field's response): 8.1 min on 16 vCPUs (Intel Xeon)."]}}